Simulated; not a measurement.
{"formula": "CoIrGe4", "space_group": "P4/mmm", "property": "plasma frequency and Fermi velocity", "method": {"name": "r²SCAN", "program": "The DFT code and BoltzTraP2 26.3.1", "known_error": "In our tests on 28 metals, its plasma frequencies missed the measured ones by 13% in the median and were mostly too high, most of all in the magnets Fe and FeSn, at 1.7 and 2.6 times the measured."}, "notes": ["BoltzTraP2 interpolated the bands from 1305 irreducible k-points. The sums over the Fermi surface are at 300 K, without spin–orbit coupling. The plasma frequency is Drude's, unscreened. All electrons are taken to have one mean free path λ, which isn't calculated. Correlations that make electrons heavier are left out.", "The remaining notes are on the crystal's structure and ground state.", "r²SCAN puts the magnetic metals Cr, Fe and Co too low in energy beside many of their compounds, so one that has been made can seem unstable, most of all where that element is among its competing phases."], "values": {"plasma_frequency_eV": 5.12, "rms_fermi_velocity_1e5_m_per_s": 6.47, "resistivity_times_mean_free_path_1e-16_ohm_m2": 12.9, "lowest_plasma_frequency_eV": 4.64, "highest_plasma_frequency_eV": 5.35, "resistivity_times_mean_free_path_along_best_axis_1e-16_ohm_m2": 11.8, "resistivity_times_mean_free_path_along_worst_axis_1e-16_ohm_m2": 15.7}, "structure": {"cell": {"a": 4.035, "c": 5.871}, "sites": [["Co", "1a", 0, 0, 0], ["Ir", "1d", 0.5, 0.5, 0.5], ["Ge", "4i", 0, 0.5, 0.2322]], "relaxed_in": "r²SCAN", "starting_structure": "a calculated one from the Alexandria database"}, "ground_state": {"method": "r²SCAN", "program": "dft", "energy_above_hull_meV_per_atom": 71, "magnetic_order": "none"}, "notes_on_the_results": {"notes": ["The plasma frequency is 5.35 eV in the ab plane and 4.64 along c, with a root mean square of 5.12. On their own k-mesh, these sums have 0.38 states per eV and atom at the Fermi level.", "The resistivity times λ is 11.8 × 10⁻¹⁶ Ω m² in the ab plane and 15.7 along c, with a harmonic mean of 12.9.", "The remaining notes are on the crystal's structure and ground state.", "The crystal's relaxation began in space group C2/m with 6 atoms in the primitive cell, and ended within 0.03 Å of the higher symmetry of space group P4/mmm."]}, "run_times": {"this_property": ["r²SCAN single point with band energies, 5 runs (6 atoms, 490 k-points): from 13 s (bands at 205 k-points) to 29 s (bands at 320 k-points) on 4 vCPUs (AMD EPYC), summing to 1.8 min.", "r²SCAN single point with band energies, 2 runs (6 atoms, 490 k-points): 7 s (bands at 486 k-points) and 11 s (bands at 1,305 k-points) on 16 vCPUs (AMD EPYC).", "BoltzTraP2, band interpolation and Boltzmann transport, 4 runs (6 atoms): from 7 s (5 bands, 84 irreducible k-points) to 18 s (6 bands, 1,305 irreducible k-points) on 4 vCPUs (Intel Xeon), summing to 43 s.", "Together these used 15 vCPU-minutes."]}}